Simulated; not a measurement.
{"formula": "Y2NiAg", "space_group": "P4/mmm", "property": "plasma frequency and Fermi velocity", "method": {"name": "r²SCAN", "program": "The DFT code and BoltzTraP2 26.3.1", "known_error": "In our tests on 28 metals, its plasma frequencies missed the measured ones by 13% in the median and were mostly too high, most of all in the magnets Fe and FeSn, at 1.7 and 2.6 times the measured."}, "notes": ["BoltzTraP2 interpolated the bands from 228 irreducible k-points. The sums over the Fermi surface are at 300 K, without spin–orbit coupling. The plasma frequency is Drude's, unscreened. All electrons are taken to have one mean free path λ, which isn't calculated. Correlations that make electrons heavier are left out."], "structure": {"cell": {"a": 3.45, "c": 7.203}, "sites": [["Y", "2g", 0, 0, 0.2274], ["Ni", "1c", 0.5, 0.5, 0], ["Ag", "1d", 0.5, 0.5, 0.5]], "relaxed_in": "r²SCAN", "starting_structure": "a calculated one from the Alexandria database"}, "values": {"plasma_frequency_eV": 5.45, "rms_fermi_velocity_1e5_m_per_s": 5.56, "resistivity_times_mean_free_path_1e-16_ohm_m2": 9.62, "lowest_plasma_frequency_eV": 5.43, "highest_plasma_frequency_eV": 5.5, "resistivity_times_mean_free_path_along_best_axis_1e-16_ohm_m2": 9.46, "resistivity_times_mean_free_path_along_worst_axis_1e-16_ohm_m2": 9.69}, "ground_state": {"method": "r²SCAN", "program": "dft", "energy_above_hull_meV_per_atom": 34, "magnetic_order": "none"}, "notes_on_the_results": {"notes": ["The plasma frequency is 5.43 eV in the ab plane and 5.50 along c, with a root mean square of 5.45. On their own k-mesh, these sums have 0.79 states per eV and atom at the Fermi level.", "The resistivity times λ is 9.69 × 10⁻¹⁶ Ω m² in the ab plane and 9.46 along c, with a harmonic mean of 9.62."]}, "run_times": {"this_property": ["r²SCAN single point with band energies, 3 runs (4 atoms, 512 k-points): from 12 s (bands at 105 k-points) to 14 s (bands at 320 k-points) on 4 vCPUs (AMD EPYC), summing to 38 s.", "BoltzTraP2, band interpolation and Boltzmann transport, 2 runs (4 atoms, 4 bands): 9 s (105 irreducible k-points) and 9 s (228 irreducible k-points) on 4 vCPUs (AMD EPYC).", "Together these used 3.7 vCPU-minutes."]}}